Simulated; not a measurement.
{"formula": "Ba2NiAgN", "space_group": "P4/mmm", "property": "Bader charges", "method": {"name": "r²SCAN, with Bader's analysis of the density", "program": "our DFT code", "known_error": "In our tests on over 100 crystals, our DFT code's and VASP's mean charges of an element differed by 0.01 e in the median, and by about 0.3 e at most, in perchlorates, where our DFT code's match a calculation with all the electrons."}, "notes": ["A Bader charge is not an oxidation state: in a salt it's usually smaller, and in an alloy it also counts how the atoms share the space.", "Our own script averages the atoms' charges, and gives any maximum of the density on a bond between two like atoms of a non-metal or metalloid to those atoms.", "Electrons between the atoms, as in an electride, count as an atom's unless the density has a maximum there."], "values": {"mean_charges_e": {"Ba": 1.18, "Ni": 0.0, "Ag": -0.94, "N": -1.42}, "mean_basin_volumes_Å3": {"Ba": 26.6, "Ni": 19.8, "Ag": 32.3, "N": 14.6}}, "structure": {"cell": {"a": 5.8, "c": 3.564}, "sites": [["Ba", "2e", 0, 0.5, 0.5], ["Ni", "1a", 0, 0, 0], ["Ag", "1c", 0.5, 0.5, 0], ["N", "1b", 0, 0, 0.5]], "relaxed_in": "r²SCAN", "starting_structure": "a calculated one from the Alexandria database"}, "ground_state": {"method": "r²SCAN", "program": "our DFT code", "energy_above_hull_meV_per_atom": 42, "magnetic_order": "none"}, "run_times": {"this_property": ["Our DFT code, r²SCAN single point with Bader charges (5 atoms, 720 k-points): 19 s on 4 vCPUs (AMD EPYC)."]}}